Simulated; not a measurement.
{"formula": "Na2BaP2O7", "space_group": "R32", "property": "relaxed structure and formation energy", "method": {"name": "r²SCAN", "program": "dft", "known_error": "On oxides and halides in our tests, it missed measured formation enthalpies by 0.07 eV per atom and volumes by 1% on average. Its competing phases and elements may have used any of our builds. Put on one zero, their energies agreed within 0.13 meV per atom in nine of ten, but about one magnetic run in fifty ended in another state."}, "notes": ["A learned potential took the relaxation's first steps, and DFT finished it. No distortion of lower symmetry was looked for, except any that an order of spins or orbitals brings, so the crystal may be unstable against one.", "The hull is built from a list of measured and predicted phases of these elements, in the same method. Most of those were relaxed by a learned potential and then loosely by DFT, which in a few left the potential's cell as it was.", "A label such as O1 counts that element's sites, in the structure's order.", "The formation energy is relative to bcc Na, bcc Ba, black P (measured enthalpies usually start from red P or else from white P, which lies higher) and O₂ molecules.", "Our list of phases has no other structure of this formula, so none was compared.", "The gap in r²SCAN is typically 20 to 30% too narrow, by our tests."], "values": {"formation_energy_eV_per_atom": -2.6, "energy_above_hull_meV_per_atom": 95, "cohesive_energy_eV_per_atom": 5.17, "band_gap_eV": 4.69, "gap_is_direct": false, "least_direct_gap_eV": 4.85, "density_g_per_cm3": 2.95, "volume_Å3_per_atom": 16.75, "magnetic_order": "none", "dimensions_of_bonding": 3, "is_polar": false, "nearest_neighbours_Å": {"P–O": 1.52, "Na–O": 2.23, "Ba–O": 2.7}, "neighbours": {"Na": "3 O at 2.23 Å [NaO₃, with angles of 108°]", "Ba": "6 O at 2.70 Å [distorted BaO₆ trigonal prism]", "P": "4 O (3 at 1.52 and 1 at 1.60 Å)", "O1": "2 P at 1.60 Å (180° apart)", "O2": "1 P at 1.52 Å, 1 Na at 2.23 Å and 1 Ba at 2.70 Å"}, "lowest_mixture_of_other_formulas": [{"formula": "Na4P2O7", "space_group": "P2_12_12_1", "share_of_atoms": 0.542, "formation_energy_eV_per_atom": -2.422, "structure_is_from": "the Materials Project"}, {"formula": "Ba2P2O7", "space_group": "Pnma", "share_of_atoms": 0.458, "formation_energy_eV_per_atom": -3.018, "structure_is_from": "the Materials Project"}], "energy_above_that_mixture_meV_per_atom": 95}, "structure": {"cell": {"a": 5.587, "c": 22.304}, "sites": [["Na", "6c", 0, 0, 0.2215], ["Ba", "3a", 0, 0, 0], ["P", "6c", 0, 0, 0.4281], ["O", "3b", 0, 0, 0.5], ["O", "18f", -0.0005, 0.2623, 0.5899]], "relaxed_in": "r²SCAN", "before_relaxation": {"source": "a calculated one from the Alexandria database", "space_group": "R32", "cell": {"a": 5.663, "c": 22.525}, "sites": [["Na", "6c", 0, 0, 0.2239], ["Ba", "3a", 0, 0, 0], ["P", "6c", 0, 0, 0.4283], ["O", "3b", 0, 0, 0.5], ["O", "18f", 0.0028, 0.2625, 0.5899]]}}, "notes_on_the_results": {"notes": ["Through its 3 O, Na shares corners with 3 Ba and 3 P. Through its 6 O, Ba shares corners with 6 Na and 6 P. Through its 4 O, P shares corners with 3 Na, 3 Ba and 1 P (P–O–P 180°).", "No moments survive from a start with parallel spins.", "The band gap is indirect, from the zone-boundary point k = (0.5, 0, 0.5) to Γ. The least direct gap lies at Γ. Here k is in the reciprocal axes of the conventional cell."]}, "run_times": {"relaxation_and_ground_state": ["The learned potential PET-MAD, first guess at the structure, which DFT may not use (12 atoms): 14 s on 4 vCPUs (AMD EPYC).", "r²SCAN single point, 2 runs (12 atoms): 14 s (49 k-points, spin-polarised) and 25 s (196 k-points) on 4 vCPUs (Intel Xeon).", "r²SCAN relaxation (12 atoms, 49 k-points, 7 steps): 21 s on 4 vCPUs (Intel Xeon).", "r²SCAN single point with band energies, 2 runs (12 atoms, 49 k-points): 14 s (bands at 19 k-points) and 19 s (bands at 51 k-points) on 4 vCPUs (Intel Xeon).", "Together these used 7.1 vCPU-minutes."]}}